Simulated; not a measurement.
{"formula": "Fr2CuScCl6", "space_group": "Fm-3m", "property": "orbital make-up of the electronic states", "method": {"name": "r²SCAN+rVV10, with Löwdin's projections of the states", "program": "our DFT code", "known_error": "In our tests on 61 crystals, our DFT code and VASP agreed within 0.05 eV on a centre and 1 point on a share nine times in ten, but another choice of orbitals often changes a share by 10 to 60% of itself, and typically moves a centre by 0.1 eV, or by 0.3 for an early metal's d and 0.7 for a metal's p."}, "notes": ["Our DFT code projects the states on free atoms' orbitals, made orthogonal by Löwdin's method, and our own script averages over energy, so counts and shares are approximate.", "A shell's centre is the mean energy of the middle 80% of its filled states, over all its element's atoms, and its marks are the means around their 10% and 90% points. Its count includes its share of the bonds, so a formally empty shell has one too.", "Energies are from the valence-band top, and states are counted down to −12 eV, or −17 for Sc 3d and Cl 3p. A shell may have gaps between its marks, so its centre is a mean and needn't be a level. Weight in a distant band can pull a mark far out, and the centre too.", "The shares of the highest filled and the lowest empty state are means over any states that are degenerate with them. Those within 0.3 eV can differ, since a flatter band nearby can outweigh that state.", "The rest of the states lies in shells that aren't named, such as most elements' outer s, or in no orbital, as between the atoms. Most metals' empty p shells aren't projected on, so their neighbours' counts and shares take in part of that weight.", "The d shell of Sc is wide enough to take in part of the neighbours' states, so its weight in the filled states can be too high.", "The values leave out spin–orbit coupling.", "The remaining notes are on the crystal's structure and ground state.", "Nearly all the compounds of Fr from which the hull is built are copies of like elements' compounds, so a missing competing phase is likelier than usual.", "r²SCAN binds monovalent Cu in halides too weakly against divalent Cu and the metal, by 0.3 to 0.5 eV for each Cu atom in our tests against measurement. So it makes the real CuCl, CuBr and CuI unstable, and halides with less Cu too stable.", "r²SCAN+rVV10 puts Cu's and Ag's filled d levels too high, so such a compound's gap is typically 1 to 2 eV too narrow, and can close."], "values": {"filled_shells": {"Cu 3d": {"electrons_per_atom": 9.9, "centre_eV": -0.42, "lower_mark_eV": -1.8, "upper_mark_eV": -0.1}, "Sc 3d": {"electrons_per_atom": 1.5, "centre_eV": null, "lower_mark_eV": null, "upper_mark_eV": -1.8}, "Cl 3p": {"electrons_per_atom": 5.6, "centre_eV": -3.53, "lower_mark_eV": -5.2, "upper_mark_eV": -2.5}}, "shares_within_0.3_eV_of_the_valence_band_top_percent": {"Cu 3d": 85, "Cl 3p": 10, "Sc 3d": 3, "the rest": 3}, "shares_within_0.3_eV_of_the_conduction_band_bottom_percent": {"Sc 3d": 86, "Cl 3p": 9, "the rest": 4}, "shares_of_the_highest_filled_state_percent": {"Cu 3d": 83, "Cl 3p": 15, "the rest": 2}, "shares_of_the_lowest_empty_state_percent": {"Sc 3d": 87, "Cl 3p": 7, "Cu 3d": 1, "the rest": 6}}, "structure": {"cell": {"a": 10.168}, "sites": [["Fr", "8c", 0.25, 0.25, 0.25], ["Cu", "4a", 0, 0, 0], ["Sc", "4b", 0.5, 0.5, 0.5], ["Cl", "24e", 0.2528, 0, 0]], "relaxed_in": "r²SCAN+rVV10", "starting_structure": "a guess, made by putting other elements into another crystal's structure, with its cell estimated from like compounds, by learned potentials and a fit to DFT's volumes"}, "ground_state": {"method": "r²SCAN+rVV10", "program": "our DFT code", "energy_above_hull_meV_per_atom": 32, "magnetic_order": "none"}, "notes_on_the_results": {"notes": ["Part of Sc 3d lies far down, among the s bands, which pull its lower mark down to −12.8 eV, and can pull its centre too, which comes out at −4.61 eV, so neither is given as a value."]}, "run_times": {"this_property": ["Our DFT code, r²SCAN+rVV10 single point with density of states (10 atoms, 5×5×5 k-mesh, 10×10×10 k-mesh for the density of states): 30 s on 16 vCPUs (Intel Xeon)."]}}